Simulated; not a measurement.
{"formula": "NaCr(CO3)2", "space_group": "R-3", "property": "magnetic ordering temperature, exchange couplings and magnons", "method": {"name": "r²SCAN+U (U = 1 eV on Cr) fit to collinear orders' energies, with a classical Monte Carlo", "program": "The DFT code and UppASD 6.0.2", "known_error": "On oxides and fluorides with a U it was mostly too low, and came within a quarter of the measured ordering temperature for 7 of 9 in our first test but only 1 of 11 in a second, where it gave 0.1 to 2 times the measured one, and it was far too high for a ferromagnetic iodide."}, "notes": ["These values belong to the calculated collinear order, which may well not be the real one, and another order would have others.", "The couplings are from the energies of collinear orders, with the relaxed crystal held. 18 runs were made, in cells of up to 40 atoms. The k-meshes have 24 to 50 points.", "The Curie–Weiss temperature is much rougher than an ordering temperature, and can have the wrong sign where couplings compete.", "A coupling's neighbours are the number of such pairs that an atom of its first site has, on average.", "With the same couplings, quantum spins S would have mean-field and Curie–Weiss temperatures (S + 1)/S times as large as these classical ones.", "With a U the couplings and magnons may still be too strong. Classical spins order too low, which can hide that in the temperature.", "The remaining notes are on the crystal's structure and ground state.", "In our tests on oxides, the gap in r²SCAN with a U missed measured ones by 0.5 eV on average, and was about as often too wide as too narrow.", "r²SCAN+U can choose the wrong magnetic order, or give one to a crystal that really has none."], "caution": "Some of these results are doubtful; see the notes after them.", "values": {"curie_temperature_K": 15, "mean_field_temperature_K": 29, "curie_weiss_temperature_K": 29, "model_keeps_the_order": true, "magnon_bandwidth_meV": 7.6, "spin_wave_stiffness_meV_Å2": 5.7, "exchange_stiffness_pJ_per_m": 0.07, "mean_spins_with_what_they_induce_μB": {"Cr": 3.0}, "chief_couplings": [{"pair": "Cr–Cr", "distance_Å": 4.71, "neighbours": 6, "J_meV": 1.26}, {"pair": "Cr–Cr", "distance_Å": 5.95, "neighbours": 6, "J_meV": 0.0}]}, "structure": {"cell": {"a": 4.706, "c": 15.88}, "sites": [["Na", "3a", 0, 0, 0], ["Cr", "3b", 0, 0, 0.5], ["C", "6c", 0, 0, 0.2373], ["O", "18f", 0.034, 0.2881, 0.2389]], "relaxed_in": "r²SCAN+U (U = 1 eV on Cr)", "starting_structure": "a calculated one, made by putting other elements into a structure from the Materials Project or the Crystallography Open Database and relaxing it with the learned potential PET-OMat"}, "ground_state": {"method": "r²SCAN+U", "program": "dft", "energy_above_hull_meV_per_atom": 0, "magnetic_order": "ferromagnetic", "kind_of_order_is_decided_in_this_method": false}, "notes_on_the_results": {"notes": ["They are fitted to E = −Σ J e·e over pairs of unit vectors, so a positive J favours parallel spins. There are 6 couplings, out to 8.9 Å, which take in those of longer bonds. Of the couplings, 4 are too small to tell from none, and taken as none. The fit misses the energies by 0.01 meV per spin, where those energies span 5.1 meV per spin.", "All of one atom's couplings add up to: Cr +7.57 meV.", "In the model this order is stable against every small turn, so no spiral, canting or other order lies lower.", "In one direction its order has next to no stiffness, since its layers or chains are hardly coupled or since couplings cancel, and a lone layer or chain of such spins never quite orders. So the Monte Carlo's figure is only an estimate: the temperature at which the order spreads across the finite sample that was simulated, or across one of its layers. Whether and where the real crystal orders would depend on its anisotropy and on quantum fluctuations, which are left out.", "The magnons are from linear spin-wave theory without anisotropy. Their stiffness is the geometric mean of three principal values that run from 0.24 to 28 meV Å².", "The remaining notes are on the crystal's structure and ground state.", "The magnetic order is undecided, since the lowest states are too close to rank with confidence.", "The gap depends on the order: in r²SCAN+U and on the same k-points, another state, with opposed spins and no net moment, has a gap that is 0.07 eV wider."]}, "run_times": {"this_property": ["r²SCAN+U single point, 2 runs (20 atoms, 50 k-points, spin-polarised): 15 to 27 s each on 4 vCPUs (Intel Xeon).", "r²SCAN+U single point, 16 runs (spin-polarised): from 5 s (20 atoms, 48 k-points) to 33 s (40 atoms, 24 k-points) on 16 vCPUs, summing to 3.9 min.", "UppASD, classical Heisenberg Monte Carlo temperature scan with the model's ground state and spin waves (1 spin and 6 couplings per cell, supercells of some thousands of spins): 22 s on 16 vCPUs (AMD EPYC).", "Together these used 71 vCPU-minutes."]}}